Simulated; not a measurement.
{"formula": "In5Sn7", "space_group": "Pmm2", "property": "Mössbauer parameters", "of": {"nucleus": "119Sn"}, "method": {"name": "r²SCAN", "program": "dft", "known_error": "In our tests its isomer shifts missed 27 measured ones by 0.12 mm/s on average, and its splittings were typically a quarter off, and too large for tin(II)."}, "notes": ["The parameters are for atoms at rest. Velocities are for the γ ray of 23.87 keV. The splitting has the sign of eQVzz, for the excited level's tabulated quadrupole moment Q of −132 mb (Stone, IAEA, INDC(NDS)-0833, 2021). A site's number counts its element's sites in the structure's order.", "The isomer shift is against CaSnO₃ or SnO₂, from the density at the nucleus by a straight line that is fitted to the measured shifts of 27 sites. How well it ranks similar crystals hasn't been tested.", "Spin–orbit coupling is left out, which can move the gradients at and beside In and Sn. In our tests it moved some heavy elements' by next to nothing, and Bi's in Bi₂Se₃ by over half.", "The remaining notes are on the crystal's structure and ground state.", "r²SCAN puts grey tin, the reference for Sn, about 0.1 eV per atom too far below white tin, the metal (against the real difference in Mehl et al., arXiv:2010.07168). So a metal's formation energy can be about 0.1 eV too high for each Sn atom, as our fit to measured intermetallics also finds, with a wide scatter. That changes its energy above the hull only where elemental Sn is a competing phase."], "caution": "The crystal's structure or ground state is in some doubt; see the notes after the results.", "values": {"sites": {"Sn1": {"isomer_shift_mm_per_s": 2.86, "quadrupole_splitting_mm_per_s": 0.32, "Vzz_1e21_V_per_m2": -3.91, "asymmetry": 0.07, "Vzz_axis": "along c"}, "Sn2": {"isomer_shift_mm_per_s": 2.9, "quadrupole_splitting_mm_per_s": 0.31, "Vzz_1e21_V_per_m2": -3.68, "asymmetry": 0.1, "Vzz_axis": "along c"}, "Sn3": {"isomer_shift_mm_per_s": 2.86, "quadrupole_splitting_mm_per_s": 0.28, "Vzz_1e21_V_per_m2": -3.17, "asymmetry": 0.56, "Vzz_axis": "along c"}, "Sn4": {"isomer_shift_mm_per_s": 2.88, "quadrupole_splitting_mm_per_s": 0.32, "Vzz_1e21_V_per_m2": -3.7, "asymmetry": 0.42, "Vzz_axis": "at 57° to its shortest bond (to Sn)"}, "Sn5": {"isomer_shift_mm_per_s": 2.87, "quadrupole_splitting_mm_per_s": 0.36, "Vzz_1e21_V_per_m2": -4.3, "asymmetry": 0.05, "Vzz_axis": "at 58° to its shortest bond (to Sn)"}}, "mean_isomer_shift_mm_per_s": 2.88}, "structure": {"cell": {"a": 3.549, "b": 10.749, "c": 8.473}, "sites": [["In", "1a", 0, 0, 0], ["In", "2g", 0, 0.3398, 0.4932], ["In", "2h", 0.5, 0.1626, 0.7377], ["Sn", "1a", 0, 0, 0.4823], ["Sn", "1d", 0.5, 0.5, 0.2303], ["Sn", "1d", 0.5, 0.5, 0.7487], ["Sn", "2g", 0, 0.3298, 0.9888], ["Sn", "2h", 0.5, 0.1723, 0.2464]], "relaxed_in": "r²SCAN", "starting_structure": "a calculated one from the Alexandria database"}, "ground_state": {"method": "r²SCAN", "program": "dft", "energy_above_hull_meV_per_atom": 139, "magnetic_order": "none"}, "notes_on_the_results": {"notes": ["At Sn1, a coarser mesh of k-points changes the quadrupole splitting by 0.05 mm/s.", "At Sn2, a coarser mesh of k-points changes the quadrupole splitting by 0.06 mm/s.", "At Sn3, a coarser mesh of k-points changes the quadrupole splitting by 0.05 mm/s.", "At Sn4, a coarser mesh of k-points changes the quadrupole splitting by 0.03 mm/s.", "At Sn5, a coarser mesh of k-points changes the quadrupole splitting by 0.03 mm/s.", "By Löwdin's projections, Sn1's valence shell holds 1.63 s and 2.27 p electrons, of which the p orbital along the axis of Vzz holds 0.79 electrons, and the two across it 0.74 each on average; Sn4's valence shell holds 1.66 s and 2.27 p electrons, of which the p orbital along the axis of Vzz holds 0.78 electrons, and the two across it 0.74 each on average; Sn5's valence shell holds 1.64 s and 2.28 p electrons, of which the p orbital along the axis of Vzz holds 0.79 electrons, and the two across it 0.74 each on average. These counts move charge from anions to cations, so they compare only between sites with like neighbours, and to about 0.03 electron. In our tests an imbalance of under 0.2 electron followed the gradient poorly. In a few test crystals an s electron was worth about +3.6 mm/s of shift, and a p electron −0.4.", "The remaining notes are on the crystal's structure and ground state.", "The crystal's relaxation moved far from the starting structure."]}, "run_times": {"this_property": ["r²SCAN single point with electric field gradients, 2 runs (12 atoms): 15 s (280 k-points) and 26 s (600 k-points) on 16 vCPUs (AMD EPYC).", "r²SCAN single point (12 atoms, 288 k-points): 41 s on 16 vCPUs (Intel Xeon).", "Together these used 22 vCPU-minutes."]}}